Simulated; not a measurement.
{"formula": "K6CdTe4", "space_group": "P6_3mc", "property": "relaxed structure and formation energy", "method": {"name": "r²SCAN+rVV10", "program": "dft", "known_error": "On compounds with a large volume per atom in our tests, it missed measured formation enthalpies by 0.06 eV per atom and volumes by 1.7% on average. Its competing phases and elements may have used any of our builds. Put on one zero, their energies agreed within 0.13 meV per atom in nine of ten, but about one magnetic run in fifty ended in another state."}, "notes": ["A learned potential took the relaxation's first steps, and DFT finished it. No distortion of lower symmetry was looked for, except any that an order of spins or orbitals brings, so the crystal may be unstable against one.", "The values with spin–orbit coupling rest on a further run, with no atom moved. All the others leave it out.", "The hull is built from a list of measured and predicted phases of these elements, in the same method. Most of those were relaxed by a learned potential and then loosely by DFT, which in a few left the potential's cell as it was.", "A label such as K1 counts that element's sites, in the structure's order.", "The formation energy is relative to bcc K, hcp Cd and trigonal Te.", "Our list of phases has no other structure of this formula, so none was compared.", "The gap in r²SCAN+rVV10 is typically 20 to 30% too narrow, by our tests.", "With spin–orbit coupling a gap in r²SCAN+rVV10 is usually too narrow, so it needn't be nearer the real one than the gap without."], "caution": "Some of these results are doubtful; see the notes after them.", "values": {"formation_energy_eV_per_atom": -1.153, "energy_above_hull_meV_per_atom": 0, "cohesive_energy_eV_per_atom": 2.69, "band_gap_eV": 1.91, "gap_is_direct": true, "least_direct_gap_eV": 1.91, "density_g_per_cm3": 3.29, "volume_Å3_per_atom": 39.33, "magnetic_order": "none", "formation_energy_with_spin_orbit_eV_per_atom": -1.147, "band_gap_with_spin_orbit_eV": 1.76, "least_direct_gap_with_spin_orbit_eV": 1.76, "dimensions_of_bonding": 3, "is_polar": true, "nearest_neighbours_Å": {"Cd–Te": 2.86, "K–Te": 3.4}, "neighbours": {"K1": "4 Te (2 at 3.40, 1 at 3.50 and 1 at 3.53 Å) [KTe₄, with angles of 82, 105, 107 and 137°]", "K2": "6 Te at 3.54 to 4.06 Å, 1 Cd at 3.74 Å and 2 K at 3.88 Å [KTe₆ octahedron, uneven bonds, angles 72 to 99°]", "Cd": "4 Te (3 at 2.86 and 1 at 2.88 Å) [CdTe₄ tetrahedron]", "Te1": "1 Cd at 2.88 Å and 9 K (3 at 3.53, 3 at 3.56 and 3 at 4.06 Å)", "Te2": "1 Cd at 2.86 Å and 7 K at 3.40 to 3.75 Å"}, "lowest_mixture_of_other_formulas": [{"formula": "K2Te", "space_group": "Fm-3m", "share_of_atoms": 0.545, "formation_energy_eV_per_atom": -1.205, "structure_is_from": "the Materials Project"}, {"formula": "K2CdTe2", "space_group": "Ibam", "share_of_atoms": 0.455, "formation_energy_eV_per_atom": -1.025, "structure_is_by_analogy": true}], "energy_above_that_mixture_meV_per_atom": -29}, "measured": ["Measured: band gap 2.51 eV (powder, optical)."], "structure": {"cell": {"a": 11.068, "c": 8.156}, "sites": [["K", "6c", 0.1499, 0.8501, 0], ["K", "6c", 0.4788, 0.5212, 0.3098], ["Cd", "2b", "1/3", "2/3", 0.6856], ["Te", "2b", "1/3", "2/3", 0.0381], ["Te", "6c", 0.1906, 0.8094, 0.5815]], "relaxed_in": "r²SCAN+rVV10", "before_relaxation": {"source": "a calculated one from the Materials Project", "space_group": "P6_3mc", "cell": {"a": 11.089, "c": 8.411}, "sites": [["K", "6c", 0.1492, 0.8508, 0], ["K", "6c", 0.4755, 0.5245, 0.3222], ["Cd", "2b", "1/3", "2/3", 0.7024], ["Te", "2b", "1/3", "2/3", 0.0461], ["Te", "6c", 0.1908, 0.8092, 0.5964]]}}, "notes_on_the_results": {"notes": ["The relaxed crystal is itself among the listed phases, one from the Materials Project, and the Materials Project or the COD lists a sample in its space group.", "No moments survive from a start with parallel spins.", "The band gap is direct, at Γ.", "Its band edges weren't searched for again with spin–orbit coupling, so its gap with that may be too wide."]}, "run_times": {"relaxation_and_ground_state": ["r²SCAN+rVV10 single point, 2 runs (22 atoms, 12 k-points): 14 s and 59 s (spin-polarised) on 4 vCPUs (Intel Xeon).", "r²SCAN+rVV10 relaxation (22 atoms, 12 k-points, 6 steps): 33 s on 4 vCPUs (Intel Xeon 6975P-C).", "r²SCAN+rVV10 relaxation (22 atoms, 80 k-points, 2 steps): 20 s on 16 vCPUs (AMD EPYC).", "r²SCAN+rVV10 single point with band energies (22 atoms, 12 k-points, bands at 28 k-points): 16 s on 16 vCPUs (AMD EPYC).", "r²SCAN+rVV10 single point with band energies (22 atoms, 12 k-points, bands at 3 k-points): 31 s on 4 vCPUs (Intel Xeon Platinum 8488C).", "r²SCAN+rVV10+SOC single point with band energies (22 atoms, 12 k-points, bands at 9 k-points): 1.9 min on 4 vCPUs (Intel Xeon 6975P-C).", "Together these used 26 vCPU-minutes."]}}